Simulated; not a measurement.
{"formula": "BaNiPuS3", "space_group": "Cmcm", "property": "band gap", "method": {"name": "HSE06, without phonons or spin–orbit coupling", "program": "dft"}, "notes": ["HSE06 exaggerates a metal's splitting of the spins, and can make a half-metal of one that really has no such gap, or no moments.", "The calculation keeps the crystal's symmetry, so it could miss a gap that needs orbitals or charges to order, or atoms to pair.", "The remaining notes are on the crystal's structure and ground state.", "A partly filled 5f shell has several states in r²SCAN, and a calculation can end in one that is up to 0.1 eV per atom above the lowest, with another gap and another ranking of the magnetic orders. In our tests, r²SCAN's volumes for metals with moments on plutonium ran from 6% too small to 10% too large.", "The ground state's moments on plutonium are the spins alone, without the orbital moments that spin–orbit coupling brings. The real moments on plutonium, and their order, may be quite different, and in many such metals they vanish.", "DFT can miss strong correlation in the 5f bands of plutonium, so the real states at the Fermi level may be quite different.", "Without a U, r²SCAN can turn an insulating sulfide or selenide with moments into a metal, as r²SCAN did GaV₄S₈ in our tests, though most such metals had no gap in HSE06 either.", "r²SCAN can give a metal moments that are too large, or that the real one lacks, and can choose the wrong order."], "caution": "Some of these results are doubtful; see the notes after them.", "structure": {"cell": {"a": 3.969, "b": 13.57, "c": 10.195}, "sites": [["Ba", "4c", 0, 0.2596, 0.25], ["Ni", "4c", 0, 0.5299, 0.25], ["Pu", "4a", 0, 0, 0], ["S", "4c", 0, 0.9386, 0.25], ["S", "8f", 0, 0.3682, 0.571]], "relaxed_in": "r²SCAN", "starting_structure": "a calculated one from the Open Quantum Materials Database"}, "values": {"band_gap_eV": 0.0, "gap_of_one_spin_eV": 2.15}, "ground_state": {"method": "r²SCAN", "program": "dft", "energy_above_hull_meV_per_atom": 0, "band_gap_eV": 0.0, "band_gap_with_spin_orbit_eV": 0.0, "magnetic_order": "ferrimagnetic", "kind_of_order_is_decided_in_this_method": false}, "notes_on_the_results": {"notes": ["It is a half-metal in HSE06: the minority spin has a gap of 2.15 eV, with the Fermi level about 1.5 eV above the gap's lower edge.", "HSE06's state is the lower of two that were found with the d or f orbitals filled differently, by 16 meV per atom.", "In r²SCAN it is a half-metal too.", "The remaining notes are on the crystal's structure and ground state.", "The magnetic order is undecided, since the lowest states are too close to rank with confidence."], "on_the_method": {"known_error": "In our tests HSE06 and r²SCAN disagreed on which magnets are half-metals, as on Co₂MnSi and Co₂FeSi, and we have no test of one spin's gap against measurement."}}, "run_times": {"this_property": ["HSE06 single point with band energies (12 atoms, 81 k-points, bands at 8 k-points, spin-polarised): 12 min on 16 vCPUs (AMD EPYC).", "HSE06 single point with band energies (12 atoms, 81 k-points, bands at 8 k-points, spin-polarised): 5.3 min on 32 vCPUs (AMD EPYC).", "PBEsol+U single point, 2 runs (12 atoms, 12 k-points, spin-polarised): 13 to 38 s each on 4 vCPUs (Intel Xeon).", "PBEsol+U search for the lowest filling of the orbitals (12 atoms, 12 k-points, spin-polarised, light settings): 89 s on 4 vCPUs (Intel Xeon).", "Together these used 6.3 vCPU-hours."]}}